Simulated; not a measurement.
{"material": "amorphous SiO₂/largely crystalline HfO₂ with an oxide layer of 75% Ag and 25% Ti", "family": "dipole layers between amorphous silica and largely crystalline hafnia", "design": {"dopant": "Ag", "codopant": "Ti", "share": 25}, "added_cations_1e14_per_cm2": {"Ag": 5.44, "Ti": 1.81}, "method": "Learned potentials made this structure. NEP89 quenched the two films, and PET-MAD relaxed them, and then, with every mass set to 25 u, melted the middle of the stack at 5000 K, held it at 3200 K for 4.5 ps, cooled it to 1400 K in 9 ps and then to 100 K, and relaxed it. r²SCAN at 500 eV (PAW, Γ point, dipole correction) then relaxed it for up to 12 steps, towards 0.12 eV/Å. Atoms tagged 0 stayed where the potentials put them, and those tagged 2 moved as one body. The undoped stacks' and crystalline oxides' values were calculated beforehand in the DFT code, with the same PAW files. A threshold shift is the vacuum step of a blank, which is the same stack with a layer of HfO₂, less this stack's.", "check_against_measurements": "This method missed its check: for six elements, differences between mean shifts were 0.32 V off, where 0.25 was allowed and predicting no change gives 0.44. That supports a large change's direction, and not its size. The other quantities are unchecked. No measured shift was compared for Ag. Measured with Ti alone, in other stacks: about +0.25 V for 1 nm of its oxide (Maeng et al., Applied Physics Letters 96, 082905, 2010).", "limits": "There is no silicon channel, gate metal or fixed charge, and the layer was put at the interface by hand. The potentials have no explicit long-range electrostatics. PET-MAD's energies favour large dipoles more than r²SCAN's do, so it probably exaggerates differences between layers. The slab's free faces can set its gap. The melt's height is fixed by an assumed volume for each oxide, which the added thickness mostly repeats.", "note": "This is one small glass. Its step scatters from glass to glass by 0.6 to 1.2 V, depending on the layer, so only the mean of many is a prediction. A state's shares are as the DFT code divides it among the atoms, and another division would give other shares.", "zero_of_the_shifts": "The blank only adds HfO₂ to HfO₂, which should shift nothing, yet its vacuum step lies 0.26 ± 0.05 V from that of the stack with no layer, for an unknown cause. So the zero of these shifts is unsure by about that much, and those from the blank were mostly more negative than the measured ones.", "threshold_shift_of_all_cells_V": {"mean": -0.882, "standard_error": 0.079, "cells": 122, "mean_from_the_stack_with_no_layer": -0.603}, "r2SCAN": {"vacuum_step_hafnia_less_silica_eV": -0.959, "slab_gap_eV": 2.417, "highest_filled_state_shares": {"O": 0.38, "Si": 0.01, "Hf": 0.02, "Ag": 0.59, "Ti": 0.01}, "lowest_empty_state_shares": {"O": 0.37, "Si": 0.04, "Hf": 0.02, "Ag": 0.57, "Ti": 0.0}, "threshold_shift_V": -0.832, "largest_force_left_eV_per_angstrom": 0.093, "dopants": {"Ag": {"effective_coordination_number": 2.6, "oxygen_bond_angstrom": 2.219, "share_of_its_oxygens_on_Si": 0.58, "share_of_its_oxygens_on_Hf": 0.33}, "Ti": {"effective_coordination_number": 4.0, "oxygen_bond_angstrom": 1.829, "share_of_its_oxygens_on_Si": 0.62, "share_of_its_oxygens_on_Hf": 0.25}}, "Si_O_Si_bridges": 43, "oxygens_on_one_Si": 9, "O_O_bonds": 0}, "structure_from_the_learned_potentials": {"cell_angstrom": [10.5, 10.5, 29.0], "elements": "O O Si O Si O Si O O O O Si O Si O O Si O O O O O O Si O O O O Si O O O Si Si Si O O Si O O Si O Si O O Si Si O O Si O Si Si O Si Si O O O O O O O O O O O Si O O Si Si Hf O O Hf O Hf Hf O O O O O O Hf O Hf O O O O O Hf Hf O Hf Hf O O Hf Hf O O Hf Hf Hf O O Hf O Hf O O O O O O Hf Hf O O O Hf O Hf O O O O O O O O O O O O Hf O O O Hf Hf O O Ag Ti O O Ag Ag O Ti Ag Ag O O Ag", "tags": "111000110001001010101111110011110111101001001100010100001011100110110101222222112212222211212222122111211211212111222212121211211121111121121121111111111111111", "positions_angstrom": [[6.102, 5.314, 10.521], [3.384, 5.675, 10.273], [0.775, 7.591, 11.499], [10.055, 2.446, 9.228], [4.059, 4.326, 6.278], [10.076, 6.903, 8.07], [3.292, 5.979, 11.88], [9.775, 0.725, 12.921], [9.13, 8.247, 6.191], [6.52, 6.773, 8.033], [8.006, 0.011, 6.123], [4.991, 9.669, 11.038], [5.602, 4.932, 6.212], [1.937, 6.441, 5.97], [1.242, 7.447, 9.982], [5.473, 0.71, 6.86], [5.944, 6.056, 13.227], [7.048, 4.171, 8.265], [8.476, 8.984, 12.274], [9.766, 10.467, 7.976], [9.128, 0.295, 10.433], [5.544, 8.421, 10.152], [4.78, 0.488, 10.058], [3.581, 1.527, 9.686], [4.116, 3.077, 9.843], [9.85, 6.795, 11.786], [3.003, 5.303, 5.432], [2.064, 6.485, 7.595], [9.589, 10.062, 11.806], [0.44, 2.727, 11.732], [1.635, 3.921, 9.553], [5.948, 6.511, 14.796], [3.913, 1.186, 6.704], [8.342, 7.482, 11.678], [6.888, 4.178, 9.876], [5.98, 9.919, 12.328], [3.511, 9.668, 11.77], [9.46, 9.825, 6.486], [7.796, 3.13, 10.629], [7.665, 1.368, 8.318], [1.809, 9.397, 6.227], [8.017, 7.611, 10.086], [6.841, 5.403, 7.209], [6.835, 9.361, 8.236], [7.36, 6.596, 12.588], [0.908, 2.613, 10.162], [6.793, 7.977, 9.092], [0.389, 10.054, 5.702], [3.007, 0.001, 5.995], [5.839, 10.249, 13.964], [3.948, 2.685, 5.986], [3.2, 4.367, 9.336], [1.074, 7.456, 8.43], [0.328, 6.162, 5.665], [9.141, 1.09, 8.992], [9.542, 6.713, 6.543], [4.058, 1.758, 12.412], [3.537, 4.511, 7.759], [6.566, 1.171, 14.188], [5.849, 4.425, 13.217], [2.001, 6.915, 12.292], [3.166, 1.264, 8.15], [1.465, 8.93, 7.79], [1.811, 0.703, 13.191], [4.623, 6.686, 12.498], [2.218, 7.992, 5.465], [0.457, 9.168, 11.718], [0.565, 1.73, 13.06], [8.254, 5.712, 6.43], [2.056, 1.442, 10.31], [6.946, 0.243, 7.366], [3.348, 0.365, 12.899], [9.747, 8.842, 23.131], [2.744, 2.345, 21.562], [7.992, 4.749, 23.557], [7.996, 0.935, 22.042], [9.742, 2.347, 21.559], [4.494, 0.935, 22.045], [4.318, 5.263, 18.216], [7.988, 1.225, 19.878], [2.744, 7.593, 21.546], [0.995, 9.987, 23.563], [4.446, 3.723, 19.664], [7.998, 9.991, 23.563], [9.746, 5.066, 21.743], [6.246, 8.844, 23.135], [6.244, 10.32, 21.753], [0.997, 6.181, 22.025], [7.94, 6.461, 19.808], [8.074, 3.743, 19.453], [4.492, 9.99, 23.568], [9.746, 1.227, 17.923], [9.75, 7.593, 21.543], [2.746, 3.598, 23.144], [6.245, 3.602, 23.139], [7.993, 2.305, 23.514], [2.747, 2.589, 19.454], [9.744, 3.599, 23.141], [9.747, 10.32, 21.747], [5.037, 7.09, 17.448], [4.455, 10.423, 18.336], [9.667, 7.817, 19.392], [4.497, 2.303, 23.519], [3.868, 3.18, 14.968], [6.277, 2.814, 19.446], [0.996, 0.934, 22.041], [9.774, 2.612, 19.4], [0.987, 6.463, 19.968], [0.995, 7.545, 23.501], [8.012, 10.481, 18.292], [0.996, 4.743, 23.559], [1.016, 5.192, 18.401], [6.18, 4.472, 17.983], [4.553, 8.951, 19.683], [6.245, 5.066, 21.737], [7.998, 7.551, 23.496], [6.241, 2.346, 21.558], [2.747, 5.063, 21.745], [2.736, 7.869, 19.426], [7.996, 6.184, 22.023], [2.571, 6.488, 17.975], [4.497, 4.748, 23.559], [2.71, 1.265, 17.882], [2.745, 8.842, 23.133], [1.009, 1.166, 19.884], [8.221, 5.197, 17.844], [0.991, 2.3, 23.516], [4.53, 6.415, 19.866], [0.612, 2.679, 14.326], [7.916, 9.017, 19.66], [6.247, 7.596, 21.544], [6.238, 1.416, 17.947], [9.951, 6.45, 17.94], [1.03, 3.704, 19.803], [2.735, 9.324, 17.924], [9.978, 3.947, 17.806], [4.499, 7.55, 23.496], [7.51, 7.163, 17.363], [6.284, 7.766, 19.254], [2.745, 10.318, 21.75], [9.712, 9.294, 17.89], [4.434, 1.179, 19.893], [4.496, 6.182, 22.024], [0.956, 10.408, 18.312], [0.96, 8.946, 19.689], [4.196, 10.377, 14.213], [9.753, 3.949, 15.101], [6.235, 7.671, 16.161], [8.1, 4.779, 15.925], [6.386, 9.156, 15.01], [5.064, 2.217, 16.362], [7.189, 2.0, 12.303], [3.072, 4.547, 12.613], [4.286, 3.386, 13.302], [7.261, 3.028, 15.032], [1.877, 2.578, 16.106], [2.697, 4.0, 17.844], [6.218, 9.401, 17.761], [9.001, 4.293, 12.366]]}, "structure_after_r2SCAN": {"cell_angstrom": [10.5, 10.5, 29.0], "elements": "O O Si O Si O Si O O O O Si O Si O O Si O O O O O O Si O O O O Si O O O Si Si Si O O Si O O Si O Si O O Si Si O O Si O Si Si O Si Si O O O O O O O O O O O Si O O Si Si Hf O O Hf O Hf Hf O O O O O O Hf O Hf O O O O O Hf Hf O Hf Hf O O Hf Hf O O Hf Hf Hf O O Hf O Hf O O O O O O Hf Hf O O O Hf O Hf O O O O O O O O O O O O Hf O O O Hf Hf O O Ag Ti O O Ag Ag O Ti Ag Ag O O Ag", "tags": "111000110001001010101111110011110111101001001100010100001011100110110101222222112212222211212222122111211211212111222212121211211121111121121121111111111111111", "positions_angstrom": [[6.129, 5.355, 10.501], [3.362, 5.714, 10.221], [0.727, 7.608, 11.495], [10.055, 2.446, 9.228], [4.059, 4.326, 6.278], [10.076, 6.903, 8.07], [3.233, 6.003, 11.83], [9.706, 0.732, 12.922], [9.13, 8.247, 6.191], [6.52, 6.773, 8.033], [8.006, 0.011, 6.123], [4.926, 9.642, 10.977], [5.602, 4.932, 6.212], [1.937, 6.441, 5.97], [1.213, 7.465, 9.982], [5.473, 0.71, 6.86], [5.872, 6.038, 13.167], [7.048, 4.171, 8.265], [8.422, 8.988, 12.287], [9.766, 10.467, 7.976], [9.09, 0.294, 10.43], [5.497, 8.404, 10.096], [4.766, 0.492, 10.037], [3.567, 1.538, 9.688], [4.096, 3.091, 9.848], [9.815, 6.807, 11.79], [3.003, 5.303, 5.432], [2.064, 6.485, 7.595], [9.533, 10.063, 11.81], [0.404, 2.722, 11.716], [1.62, 3.932, 9.554], [5.796, 6.461, 14.736], [3.913, 1.186, 6.704], [8.308, 7.479, 11.697], [6.886, 4.19, 9.87], [5.904, 9.871, 12.271], [3.433, 9.654, 11.686], [9.46, 9.825, 6.486], [7.766, 3.117, 10.611], [7.665, 1.368, 8.318], [1.809, 9.397, 6.227], [7.999, 7.62, 10.101], [6.841, 5.403, 7.209], [6.835, 9.361, 8.236], [7.319, 6.583, 12.595], [0.898, 2.62, 10.161], [6.793, 7.977, 9.092], [0.389, 10.054, 5.702], [3.007, 0.001, 5.995], [5.742, 10.209, 13.896], [3.948, 2.685, 5.986], [3.182, 4.375, 9.33], [1.074, 7.456, 8.43], [0.328, 6.162, 5.665], [9.141, 1.09, 8.992], [9.542, 6.713, 6.543], [3.974, 1.734, 12.342], [3.537, 4.511, 7.759], [6.453, 1.134, 14.106], [5.756, 4.406, 13.129], [1.965, 6.944, 12.279], [3.166, 1.264, 8.15], [1.465, 8.93, 7.79], [1.738, 0.696, 13.158], [4.574, 6.698, 12.429], [2.218, 7.992, 5.465], [0.406, 9.184, 11.714], [0.498, 1.736, 13.034], [8.254, 5.712, 6.43], [2.036, 1.444, 10.293], [6.946, 0.243, 7.366], [3.264, 0.342, 12.823], [9.473, 8.8, 22.985], [2.47, 2.303, 21.416], [7.718, 4.707, 23.412], [7.722, 0.893, 21.896], [9.468, 2.305, 21.413], [4.22, 0.893, 21.9], [4.058, 5.195, 18.073], [7.723, 1.177, 19.742], [2.47, 7.55, 21.4], [0.721, 9.945, 23.417], [4.188, 3.682, 19.532], [7.724, 9.949, 23.417], [9.472, 5.023, 21.597], [5.972, 8.802, 22.989], [5.97, 10.277, 21.607], [0.723, 6.138, 21.88], [7.663, 6.401, 19.675], [7.817, 3.687, 19.312], [4.218, 9.948, 23.422], [9.467, 1.153, 17.79], [9.476, 7.551, 21.397], [2.472, 3.556, 22.998], [5.971, 3.559, 22.993], [7.719, 2.263, 23.369], [2.489, 2.548, 19.319], [9.47, 3.557, 22.995], [9.473, 10.277, 21.601], [4.797, 7.037, 17.342], [4.195, 10.351, 18.207], [9.392, 7.756, 19.247], [4.223, 2.261, 23.373], [3.712, 3.197, 14.862], [6.017, 2.761, 19.312], [0.722, 0.892, 21.895], [9.512, 2.545, 19.258], [0.73, 6.412, 19.816], [0.721, 7.502, 23.355], [7.746, 10.416, 18.163], [0.722, 4.701, 23.413], [0.762, 5.123, 18.26], [5.926, 4.41, 17.837], [4.284, 8.9, 19.55], [5.971, 5.024, 21.592], [7.724, 7.508, 23.351], [5.967, 2.304, 21.412], [2.473, 5.021, 21.599], [2.469, 7.805, 19.276], [7.722, 6.142, 21.878], [2.316, 6.426, 17.83], [4.223, 4.705, 23.413], [2.475, 1.186, 17.772], [2.471, 8.799, 22.987], [0.741, 1.116, 19.729], [7.968, 5.126, 17.71], [0.717, 2.258, 23.37], [4.256, 6.361, 19.724], [0.558, 2.686, 14.305], [7.641, 8.963, 19.526], [5.973, 7.554, 21.399], [5.991, 1.347, 17.823], [9.685, 6.376, 17.817], [0.764, 3.657, 19.668], [2.469, 9.255, 17.787], [9.724, 3.87, 17.661], [4.225, 7.508, 23.351], [7.285, 7.123, 17.268], [6.013, 7.7, 19.137], [2.471, 10.276, 21.604], [9.442, 9.219, 17.76], [4.177, 1.138, 19.746], [4.222, 6.14, 21.878], [0.678, 10.331, 18.175], [0.688, 8.89, 19.547], [4.098, 10.334, 14.136], [9.649, 3.927, 15.081], [6.023, 7.65, 16.091], [7.905, 4.753, 15.78], [6.294, 9.11, 14.918], [4.907, 2.204, 16.225], [7.1, 1.89, 12.195], [2.988, 4.556, 12.518], [4.18, 3.381, 13.213], [7.147, 2.997, 14.879], [1.795, 2.125, 15.96], [2.441, 3.93, 17.711], [5.949, 9.33, 17.611], [8.759, 4.182, 12.502]]}, "run_times": ["melt and quench of 2 cells with the learned potential PET-MAD, 64 runs (159 atoms): 2,038 to 5,096 s each on 4 vCPUs (AMD EPYC, Intel Xeon).", "r²SCAN relaxation, 122 runs (159 atoms): 91 to 1,051 s each on 16 vCPUs (AMD EPYC, Intel Xeon).", "HSE06 single point, 4 runs (159 atoms): 439 to 852 s each on 16 vCPUs (AMD EPYC, Intel Xeon)."]}